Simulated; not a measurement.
{"material": "amorphous SiO₂/largely crystalline HfO₂ with an oxide layer of 75% Ti and 25% Nb", "family": "dipole layers between amorphous silica and largely crystalline hafnia", "design": {"dopant": "Ti", "codopant": "Nb", "share": 25}, "added_cations_1e14_per_cm2": {"Nb": 1.81, "Ti": 5.44}, "method": "Learned potentials made this structure. NEP89 quenched the two films, and PET-MAD relaxed them, and then, with every mass set to 25 u, melted the middle of the stack at 5000 K, held it at 3200 K for 4.5 ps, cooled it to 1400 K in 9 ps and then to 100 K, and relaxed it. r²SCAN at 500 eV (PAW, Γ point, dipole correction) then relaxed it for up to 12 steps, towards 0.12 eV/Å. Atoms tagged 0 stayed where the potentials put them, and those tagged 2 moved as one body. The undoped stacks' and crystalline oxides' values were calculated beforehand in the DFT code, with the same PAW files. A threshold shift is the vacuum step of a blank, which is the same stack with a layer of HfO₂, less this stack's.", "check_against_measurements": "This method missed its check: for six elements, differences between mean shifts were 0.32 V off, where 0.25 was allowed and predicting no change gives 0.44. That supports a large change's direction, and not its size. The other quantities are unchecked. No measured shift was compared for Nb. Measured with Ti alone, in other stacks: about +0.25 V for 1 nm of its oxide (Maeng et al., Applied Physics Letters 96, 082905, 2010).", "limits": "There is no silicon channel, gate metal or fixed charge, and the layer was put at the interface by hand. The potentials have no explicit long-range electrostatics. PET-MAD's energies favour large dipoles more than r²SCAN's do, so it probably exaggerates differences between layers. The slab's free faces can set its gap. The melt's height is fixed by an assumed volume for each oxide, which the added thickness mostly repeats.", "note": "This is one small glass. Its step scatters from glass to glass by 0.6 to 1.2 V, depending on the layer, so only the mean of many is a prediction. A state's shares are as the DFT code divides it among the atoms, and another division would give other shares.", "zero_of_the_shifts": "The blank only adds HfO₂ to HfO₂, which should shift nothing, yet its vacuum step lies 0.26 ± 0.05 V from that of the stack with no layer, for an unknown cause. So the zero of these shifts is unsure by about that much, and those from the blank were mostly more negative than the measured ones. This layer's mean shift is negative from the blank and positive from the stack with no layer, so the calculation doesn't show which way it moves a threshold.", "threshold_shift_of_all_cells_V": {"mean": -0.107, "standard_error": 0.066, "cells": 125, "mean_from_the_stack_with_no_layer": 0.155}, "r2SCAN": {"vacuum_step_hafnia_less_silica_eV": -0.864, "slab_gap_eV": 2.606, "highest_filled_state_shares": {"O": 0.96, "Si": 0.0, "Hf": 0.04, "Ti": 0.0, "Nb": 0.0}, "lowest_empty_state_shares": {"O": 0.21, "Si": 0.0, "Hf": 0.02, "Ti": 0.66, "Nb": 0.12}, "threshold_shift_V": -0.997, "largest_force_left_eV_per_angstrom": 0.083, "dopants": {"Nb": {"effective_coordination_number": 4.57, "oxygen_bond_angstrom": 1.901, "share_of_its_oxygens_on_Si": 0.3, "share_of_its_oxygens_on_Hf": 0.5}, "Ti": {"effective_coordination_number": 4.26, "oxygen_bond_angstrom": 1.878, "share_of_its_oxygens_on_Si": 0.36, "share_of_its_oxygens_on_Hf": 0.52}}, "Si_O_Si_bridges": 42, "oxygens_on_one_Si": 12, "O_O_bonds": 0}, "structure_from_the_learned_potentials": {"cell_angstrom": [10.5, 10.5, 29.0], "elements": "O O O O Si O Si O O O O O Si O O Si Si Si O Si Si O O O Si O Si O O Si O O O Si O O O O O Si Si O O Si O O O O O Si Si O O O O O O Si Si O Si O O O Si Si O O Si O O Si O Hf Hf O O O O O O O O O O O O Hf O O Hf Hf O O O Hf Hf O O Hf O Hf Hf O Hf Hf Hf Hf O O Hf O Hf O O O O O O O O O O Hf O O O O Hf Hf Hf Hf O O O O Hf O Hf O O Hf O O O Ti O O O O O O Ti O Ti O Ti Ti O Ti O Nb O O O Nb O O O", "tags": "0100111100100001010001101111000100100000111011001000101111110001101011012121122222111221122212221112111211211122221211112111212221121222222121111111111111111111111111111", "positions_angstrom": [[7.958, 3.794, 7.565], [6.047, 8.644, 10.046], [5.118, 6.359, 5.265], [9.864, 5.05, 6.014], [2.976, 9.545, 9.522], [0.618, 2.782, 9.454], [2.381, 3.895, 11.115], [8.713, 10.165, 12.212], [9.252, 0.925, 7.716], [0.346, 1.408, 5.583], [1.797, 2.407, 11.52], [6.62, 9.999, 7.579], [1.799, 3.466, 8.527], [5.679, 4.941, 7.354], [5.818, 0.955, 5.406], [8.081, 5.324, 12.91], [1.825, 1.175, 6.261], [4.93, 7.803, 10.932], [1.164, 7.209, 6.472], [4.845, 2.131, 5.957], [5.746, 4.946, 5.721], [6.401, 4.044, 9.62], [6.308, 0.618, 12.415], [1.703, 10.051, 6.266], [1.049, 1.465, 10.331], [3.438, 8.436, 10.642], [6.546, 5.522, 10.316], [5.112, 6.301, 10.322], [5.318, 7.782, 7.595], [0.31, 5.913, 7.046], [3.46, 8.271, 5.92], [0.436, 1.349, 13.256], [8.858, 8.914, 8.745], [5.643, 9.071, 8.528], [0.556, 6.566, 12.978], [2.117, 8.838, 8.345], [7.311, 4.863, 5.256], [4.976, 3.59, 5.205], [1.847, 2.175, 7.549], [2.095, 8.552, 6.747], [9.066, 7.336, 9.285], [0.854, 7.527, 15.433], [7.692, 0.48, 9.886], [9.296, 1.217, 6.087], [8.243, 6.582, 13.892], [3.002, 3.771, 9.576], [4.357, 10.012, 8.846], [9.771, 6.56, 8.071], [7.71, 6.481, 9.644], [6.4, 3.652, 8.038], [5.002, 7.804, 5.995], [8.697, 2.614, 5.511], [10.078, 7.184, 10.568], [8.28, 0.032, 5.537], [10.248, 0.47, 10.122], [0.58, 9.135, 13.374], [1.28, 5.089, 10.964], [9.045, 0.04, 9.068], [7.643, 0.693, 11.476], [7.929, 3.995, 13.925], [6.719, 10.214, 5.942], [3.318, 1.574, 5.683], [5.481, 2.404, 7.467], [2.768, 7.696, 13.542], [1.19, 7.721, 13.868], [8.514, 4.124, 6.068], [2.236, 0.363, 10.082], [6.064, 8.851, 5.317], [4.135, 4.109, 13.693], [5.237, 7.81, 12.522], [1.253, 4.799, 7.778], [0.087, 5.986, 11.56], [6.268, 2.401, 21.972], [6.452, 8.134, 18.168], [7.733, 2.399, 23.364], [8.807, 5.421, 16.346], [10.198, 4.195, 20.035], [1.015, 5.901, 21.975], [1.015, 9.406, 21.971], [1.018, 2.404, 21.981], [8.991, 9.414, 21.774], [3.779, 7.655, 23.73], [8.257, 1.228, 14.504], [7.97, 2.606, 16.597], [10.032, 9.949, 17.824], [6.585, 4.147, 23.794], [3.742, 9.416, 21.775], [9.209, 9.202, 19.506], [2.262, 2.562, 17.959], [3.777, 4.153, 23.741], [5.155, 7.65, 22.265], [7.738, 5.898, 23.363], [6.392, 7.329, 16.034], [1.34, 7.654, 23.783], [8.993, 2.402, 21.782], [5.149, 0.652, 22.264], [3.881, 2.843, 16.646], [2.604, 1.126, 15.906], [2.322, 0.405, 19.377], [10.399, 0.654, 22.266], [2.268, 9.371, 17.112], [1.256, 0.72, 17.649], [3.537, 9.323, 19.675], [6.59, 7.649, 23.79], [0.791, 5.854, 19.525], [8.759, 0.628, 16.562], [7.738, 9.403, 23.36], [3.326, 2.784, 19.736], [10.092, 1.964, 17.807], [4.892, 0.437, 20.138], [2.487, 5.901, 23.36], [6.265, 9.401, 21.975], [2.486, 2.403, 23.369], [9.025, 4.153, 23.738], [4.784, 2.442, 18.453], [1.333, 0.651, 23.793], [7.153, 10.182, 17.136], [3.014, 3.341, 14.673], [7.243, 9.408, 19.52], [0.864, 6.151, 17.63], [9.024, 0.651, 23.739], [5.01, 7.748, 20.082], [2.386, 4.632, 19.834], [4.123, 5.88, 19.505], [6.582, 0.652, 23.789], [10.064, 0.582, 20.17], [3.775, 0.654, 23.737], [1.337, 4.155, 23.795], [10.402, 7.654, 22.262], [6.019, 0.811, 18.488], [8.364, 7.378, 15.775], [10.401, 4.151, 22.269], [2.594, 7.407, 19.117], [8.992, 5.904, 21.778], [9.029, 7.655, 23.731], [3.745, 5.899, 21.778], [2.486, 9.406, 23.359], [3.742, 2.406, 21.783], [5.15, 4.148, 22.269], [5.725, 6.209, 18.206], [6.266, 5.897, 21.978], [9.329, 2.359, 19.622], [10.353, 7.622, 20.109], [4.855, 4.15, 20.22], [8.4, 7.774, 17.839], [1.288, 2.025, 14.675], [7.549, 1.838, 19.14], [6.828, 5.311, 11.906], [5.04, 1.092, 16.476], [4.752, 9.448, 17.959], [8.008, 2.24, 11.907], [9.35, 5.028, 11.948], [6.918, 2.105, 13.381], [3.697, 4.894, 17.56], [3.928, 10.141, 16.263], [8.939, 9.295, 15.188], [5.025, 5.645, 16.499], [4.413, 7.561, 14.134], [3.575, 7.101, 16.165], [1.991, 7.454, 16.95], [4.527, 9.298, 14.863], [8.885, 3.789, 15.59], [4.57, 5.589, 14.32], [5.376, 3.082, 13.512], [0.201, 0.72, 15.594], [9.74, 10.392, 13.76], [5.514, 3.995, 16.109], [0.195, 3.393, 15.173], [3.447, 4.342, 12.234]]}, "structure_after_r2SCAN": {"cell_angstrom": [10.5, 10.5, 29.0], "elements": "O O O O Si O Si O O O O O Si O O Si Si Si O Si Si O O O Si O Si O O Si O O O Si O O O O O Si Si O O Si O O O O O Si Si O O O O O O Si Si O Si O O O Si Si O O Si O O Si O Hf Hf O O O O O O O O O O O O Hf O O Hf Hf O O O Hf Hf O O Hf O Hf Hf O Hf Hf Hf Hf O O Hf O Hf O O O O O O O O O O Hf O O O O Hf Hf Hf Hf O O O O Hf O Hf O O Hf O O O Ti O O O O O O Ti O Ti O Ti Ti O Ti O Nb O O O Nb O O O", "tags": "0100111100100001010001101111000100100000111011001000101111110001101011012121122222111221122212221112111211211122221211112111212221121222222121111111111111111111111111111", "positions_angstrom": [[7.958, 3.794, 7.565], [6.019, 8.647, 10.063], [5.118, 6.359, 5.265], [9.864, 5.05, 6.014], [2.965, 9.564, 9.515], [0.593, 2.769, 9.42], [2.276, 3.866, 11.128], [8.541, 10.091, 12.174], [9.252, 0.925, 7.716], [0.346, 1.408, 5.583], [1.69, 2.378, 11.532], [6.62, 9.999, 7.579], [1.799, 3.466, 8.527], [5.679, 4.941, 7.354], [5.818, 0.955, 5.406], [7.958, 5.273, 12.878], [1.825, 1.175, 6.261], [4.879, 7.803, 10.929], [1.164, 7.209, 6.472], [4.845, 2.131, 5.957], [5.746, 4.946, 5.721], [6.372, 4.043, 9.61], [6.166, 0.648, 12.282], [1.703, 10.051, 6.266], [0.998, 1.456, 10.315], [3.406, 8.464, 10.643], [6.482, 5.533, 10.278], [5.052, 6.317, 10.274], [5.318, 7.782, 7.595], [0.31, 5.913, 7.046], [3.46, 8.271, 5.92], [0.25, 1.256, 13.233], [8.858, 8.914, 8.745], [5.643, 9.071, 8.528], [0.45, 6.462, 12.989], [2.117, 8.838, 8.345], [7.311, 4.863, 5.256], [4.976, 3.59, 5.205], [1.847, 2.175, 7.549], [2.095, 8.552, 6.747], [9.031, 7.326, 9.275], [0.647, 7.444, 15.432], [7.65, 0.496, 9.833], [9.296, 1.217, 6.087], [8.083, 6.545, 13.846], [2.963, 3.753, 9.615], [4.357, 10.012, 8.846], [9.771, 6.56, 8.071], [7.657, 6.482, 9.604], [6.4, 3.652, 8.038], [5.002, 7.804, 5.995], [8.697, 2.614, 5.511], [10.002, 7.155, 10.583], [8.28, 0.032, 5.537], [10.203, 0.463, 10.134], [0.393, 9.038, 13.383], [1.166, 5.041, 10.94], [9.021, 0.039, 9.061], [7.556, 0.686, 11.424], [7.789, 3.948, 13.888], [6.719, 10.214, 5.942], [3.318, 1.574, 5.683], [5.481, 2.404, 7.467], [2.624, 7.638, 13.588], [1.037, 7.636, 13.882], [8.514, 4.124, 6.068], [2.205, 0.382, 10.039], [6.064, 8.851, 5.317], [3.965, 4.03, 13.716], [5.122, 7.752, 12.534], [1.253, 4.799, 7.778], [-0.021, 5.931, 11.555], [5.872, 2.232, 21.94], [6.135, 8.001, 18.12], [7.337, 2.229, 23.333], [8.555, 5.379, 16.295], [9.843, 4.045, 20.0], [0.619, 5.732, 21.944], [0.619, 9.236, 21.94], [0.622, 2.235, 21.95], [8.595, 9.245, 21.743], [3.383, 7.486, 23.699], [8.037, 1.139, 14.456], [7.725, 2.551, 16.528], [9.728, 9.824, 17.79], [6.189, 3.977, 23.762], [3.346, 9.246, 21.744], [8.869, 9.063, 19.46], [1.931, 2.43, 17.914], [3.381, 3.984, 23.71], [4.759, 7.48, 22.234], [7.342, 5.729, 23.332], [6.106, 7.246, 15.97], [0.944, 7.484, 23.752], [8.597, 2.233, 21.751], [4.753, 0.482, 22.232], [3.597, 2.715, 16.646], [2.328, 0.994, 15.875], [1.986, 0.294, 19.38], [10.003, 0.485, 22.235], [1.995, 9.252, 17.149], [0.953, 0.587, 17.634], [3.2, 9.172, 19.644], [6.194, 7.48, 23.758], [0.441, 5.695, 19.501], [8.471, 0.538, 16.532], [7.342, 9.233, 23.329], [2.959, 2.62, 19.71], [9.772, 1.825, 17.807], [4.551, 0.26, 20.112], [2.091, 5.732, 23.329], [5.869, 9.231, 21.944], [2.09, 2.233, 23.338], [8.629, 3.984, 23.706], [4.441, 2.27, 18.463], [0.938, 0.482, 23.762], [6.871, 10.089, 17.087], [2.836, 3.234, 14.651], [6.895, 9.287, 19.469], [0.567, 6.002, 17.607], [8.628, 0.481, 23.708], [4.642, 7.596, 20.06], [2.037, 4.483, 19.783], [3.788, 5.72, 19.484], [6.186, 0.482, 23.758], [9.678, 0.425, 20.138], [3.38, 0.485, 23.706], [0.941, 3.986, 23.764], [10.006, 7.485, 22.23], [5.701, 0.658, 18.48], [8.086, 7.322, 15.736], [10.005, 3.981, 22.238], [2.26, 7.263, 19.091], [8.596, 5.735, 21.746], [8.634, 7.486, 23.7], [3.349, 5.73, 21.746], [2.09, 9.236, 23.328], [3.346, 2.237, 21.752], [4.754, 3.978, 22.238], [5.425, 6.077, 18.192], [5.87, 5.728, 21.947], [8.97, 2.217, 19.605], [9.994, 7.471, 20.069], [4.488, 3.995, 20.184], [8.085, 7.664, 17.798], [1.064, 1.932, 14.668], [7.2, 1.745, 19.072], [6.715, 5.299, 11.87], [4.736, 0.952, 16.48], [4.456, 9.298, 17.929], [7.943, 2.209, 11.895], [9.23, 4.981, 11.921], [6.774, 2.074, 13.326], [3.392, 4.74, 17.54], [3.647, 10.005, 16.254], [8.704, 9.216, 15.158], [4.737, 5.506, 16.506], [4.292, 7.483, 14.144], [3.32, 6.984, 16.212], [1.722, 7.311, 16.978], [4.356, 9.201, 14.876], [8.699, 3.729, 15.587], [4.38, 5.505, 14.362], [5.224, 3.033, 13.506], [-0.071, 0.63, 15.562], [9.552, 10.298, 13.743], [5.229, 3.849, 16.12], [0.012, 3.317, 15.191], [3.312, 4.325, 12.258]]}, "run_times": ["melt and quench of 2 cells with the learned potential PET-MAD, 64 runs (169 atoms): 2,472 to 5,498 s each on 4 vCPUs (AMD EPYC, Intel Xeon).", "r²SCAN relaxation, 127 runs (169 atoms): 113 to 826 s each on 16 vCPUs (AMD EPYC, Intel Xeon).", "HSE06 single point, 4 runs (169 atoms): 507 to 950 s each on 16 vCPUs (AMD EPYC, Intel Xeon)."]}